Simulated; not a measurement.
{"subject": "Diffusion of O along the Σ11 (113)[1-10] symmetric tilt boundary of W (bcc)", "series": ["Solutes and the host's own atoms diffusing along the Σ11 (113)[1-10] symmetric tilt boundary of W (bcc), in which the moving element changes", "Diffusion of O along grain boundaries of W (bcc), in which the boundary changes", "Diffusion of O along the Σ11 (113)[1-10] symmetric tilt boundary of metals, in which the host changes"], "method": "Plane-wave PAW r²SCAN, at a cutoff of 540 eV, with no spin–orbit coupling, zero-point energy, tunnelling or entropy. The periodic cell has 168 sites and one defect, 10.0 Å from its images. Its size is fixed, as are the atoms at its second boundary, 13.7 Å away. The perfect crystal's cell has 128 sites, and meshes that are about as dense. A learned potential proposed the defect's forms and the hops between them, some of several atoms at once, within about 4.5 Å of the boundary. An optimiser of ours then relaxed on r²SCAN's forces the forms that might be lowest, and the forms and saddles of the lowest routes, aiming at 0.03 eV/Å, on 4 k-points and with a Gaussian smearing of 0.25 eV. Those runs had no spin. Hops in which atoms pass from site to site in a ring round the cell were left out. Each relaxed hop was traced from end to end, in steps that move no atom by more than about 1 Å, so a short one may have no points but its ends and its top. No frequencies were calculated. Each energy is a single point on 21 k-points, with a search for lower electronic states, extrapolated from a smearing of 0.15 eV. There the program solves a few k-points and interpolates to the rest, and the search's trials take a coarser mesh. The other methods are such single points on r²SCAN's deciding structures, on 21 k-points, scaled to their own volume of W: PBEsol (510 eV, lengths × 0.9952) and RPBE (510 eV, lengths × 1.0091). Lengths, charges and moments are r²SCAN's. A route is a chain of hops that carries O on without end, at least partly along the named direction, and its migration barrier is its highest point over that defect's lowest form. Each activation energy counts from the lowest state in its own cell, so where the boundary binds the mover it can have a higher one than the crystal and still carry more. An activation energy adds the cost of forming that defect from the lowest state of O in the same cell, with the host's atoms taken from or given to the perfect crystal. O was made to travel only as an interstitial.", "known_errors": "In random cases without a gap, a second search, twice as hard and on another potential, changed the easiest direction's value by 0.03 eV on average (2% of the mean value), and by over 0.1 eV in 4 of 32, and the other direction's by 0.02 eV on average (1% of the mean value), and by over 0.1 eV in 3 of 32. In tests, mostly of metals' grain boundaries, a new search in a cell of about twice the area changed the easiest direction's value by 0.15 eV on average (8% of the mean value), and by over 0.1 eV in 7 of 12, and the other direction's by 0.13 eV on average (6% of the mean value), and by over 0.1 eV in 3 of 11. One ordered boundary or interface at 0 K isn't a real one, which is more disordered and has many routes.", "lab_check": "This sort missed its lab check, of activation energies in metals. Differences between guests in one metal were off by 0.41 eV, or 148% of their measured size. Differences between metals' self-diffusion were off by 0.50 eV, or 54% of their measured size. Most guests' measurements are of the triple product, which includes segregation, and were compared with the route's top over the guest in the perfect crystal. The median of three of our higher-energy boundaries stood for a polycrystal. Each was taken in its easiest direction, though a real polycrystal needs the harder ones too.", "clean_boundary": {"method": "r²SCAN", "crystal": "bcc", "sigma": 11, "disorientation_deg": 50.48, "energy_J_m2": 2.599, "excess_volume_A": 0.32, "work_of_separation_J_m2": 5.39, "roomiest_hole_radius_A": 2.25, "roomiest_hole_radius_in_the_bulk_A": 1.77, "repeat_in_coincidence_cells": 1, "found_by": "A search of 2,566 trials on interatomic potentials, ranked by the learned PET-MAD, varied the grains' slide, the boundary's number of atoms and its repeat, at the crystal's composition. r²SCAN relaxed the lowest candidates, and this is the lowest of those that ended soundly, or the simplest that ties with it."}, "in_the_perfect_crystal": [{"defect": "O on a site", "searched": {"PET-MAD": {"starts": 5, "forms": 1}, "r²SCAN": {"forms": 1}}, "forms": [{"form": "A", "O": {"neighbours_A": {"W": [2.05, 2.21, 2.21, 2.21, 2.21]}, "next_atom_beyond_those_A": 3.44, "Voronoi_volume_A3": 13.7, "from_the_nearest_W_site_A": 1.29, "Bader_charge_e": -1.23}, "over_the_lowest_form_eV": {"r²SCAN": 0.0}}], "lowest_form_over_the_lowest_state_of_O_here_eV": {"r²SCAN": 0.28, "PBEsol": 0.25, "RPBE": 0.18}}, {"defect": "O as an interstitial", "searched": {"PET-MAD": {"starts": 22, "forms": 2, "paths": 61}, "r²SCAN": {"forms": 1, "paths": 6, "further_tops_looked_at": 6}}, "forms": [{"form": "A", "O": {"neighbours_A": {"W": [1.95, 1.95, 1.95, 1.96]}, "next_atom_beyond_those_A": 2.91, "Voronoi_volume_A3": 10.2, "Bader_charge_e": -1.31}, "over_the_lowest_form_eV": {"r²SCAN": 0.0}}], "lowest_form_over_the_lowest_state_of_O_here_eV": {"r²SCAN": 0.0, "PBEsol": 0.0, "RPBE": 0.0}, "main_hops": [{"hop": 1, "between_forms": ["A", "A"], "atoms_that_move_A": [["O", 1.12]], "O_at_the_top": {"neighbours_A": {"W": [1.92, 1.92, 2.01, 2.27, 2.28]}, "next_atom_beyond_those_A": 2.69, "Voronoi_volume_A3": 10.0, "Bader_charge_e": -1.32}, "top_over_its_two_ends_eV": {"r²SCAN": [0.17, 0.17]}, "top_over_the_lowest_form_eV": {"r²SCAN": 0.17}}], "lowest_route_in_any_direction": {"hops_in_a_repeat": 3, "repeat_A": 2.74, "highest_hop": 1, "migration_barrier_eV": {"r²SCAN": 0.17, "PBEsol": 0.2, "RPBE": 0.21}}}], "at_the_boundary": [{"defect": "O on a site", "searched": {"PET-MAD": {"starts": 34, "forms": 18}, "r²SCAN": {"forms": 1}}, "forms": [{"form": "A", "O": {"height_A": 0.08, "neighbours_A": {"W": [2.03, 2.2, 2.21, 2.25, 2.28]}, "next_atom_beyond_those_A": 3.45, "Voronoi_volume_A3": 13.6, "from_the_nearest_W_site_A": 1.3, "Bader_charge_e": -1.27}, "over_the_lowest_form_eV": {"r²SCAN": 0.0}}], "lowest_form_over_the_lowest_state_of_O_here_eV": {"r²SCAN": 0.91, "PBEsol": 0.85, "RPBE": 0.86}}, {"defect": "O as an interstitial", "searched": {"PET-MAD": {"starts": 133, "forms": 64, "paths": 908}, "r²SCAN": {"forms": 20, "paths": 18, "further_tops_looked_at": 36}}, "forms": [{"form": "A", "O": {"height_A": 0.03, "neighbours_A": {"W": [2.01, 2.01, 2.06, 2.06]}, "next_atom_beyond_those_A": 3.03, "Voronoi_volume_A3": 12.4, "Bader_charge_e": -1.28}, "host_atoms_well_off_their_sites": 1, "over_the_lowest_form_eV": {"r²SCAN": 0.0}}, {"form": "B", "O": {"height_A": 1.06, "neighbours_A": {"W": [2.07, 2.09, 2.11, 2.21, 2.38]}, "next_atom_beyond_those_A": 3.28, "Voronoi_volume_A3": 12.7, "Bader_charge_e": -1.27}, "host_atoms_well_off_their_sites": 1, "over_the_lowest_form_eV": {"r²SCAN": 0.04}}, {"form": "C", "O": {"height_A": 1.06, "neighbours_A": {"W": [2.06, 2.09, 2.1, 2.22, 2.36]}, "next_atom_beyond_those_A": 3.27, "Voronoi_volume_A3": 12.7, "Bader_charge_e": -1.27}, "host_atoms_well_off_their_sites": 1, "over_the_lowest_form_eV": {"r²SCAN": 0.06}}, {"form": "D", "O": {"height_A": 0.01, "neighbours_A": {"W": [2.07, 2.12, 2.27, 2.4, 2.42, 2.55]}, "next_atom_beyond_those_A": 2.98, "Voronoi_volume_A3": 12.3, "Bader_charge_e": -1.26}, "over_the_lowest_form_eV": {"r²SCAN": 0.31}}, {"form": "E", "O": {"height_A": 2.14, "neighbours_A": {"W": [2.13, 2.13, 2.14, 2.14, 2.24]}, "next_atom_beyond_those_A": 2.77, "Voronoi_volume_A3": 11.7, "Bader_charge_e": -1.29}, "host_atoms_well_off_their_sites": 1, "over_the_lowest_form_eV": {"r²SCAN": 1.46}}, {"form": "F", "O": {"height_A": 3.65, "neighbours_A": {"W": [2.07, 2.08, 2.08, 2.16, 2.26]}, "next_atom_beyond_those_A": 2.82, "Voronoi_volume_A3": 11.3, "Bader_charge_e": -1.29}, "host_atoms_well_off_their_sites": 1, "over_the_lowest_form_eV": {"r²SCAN": 1.8}}, {"form": "G", "O": {"height_A": 1.96, "neighbours_A": {"W": [1.95, 1.97, 2.08, 2.11, 2.12]}, "next_atom_beyond_those_A": 3.28, "Voronoi_volume_A3": 10.8, "Bader_charge_e": -1.32}, "over_the_lowest_form_eV": {"r²SCAN": 1.88}}, {"form": "H", "O": {"height_A": 3.39, "neighbours_A": {"W": [1.94, 1.95, 2.01, 2.15, 2.22]}, "next_atom_beyond_those_A": 2.76, "Voronoi_volume_A3": 9.9, "Bader_charge_e": -1.32}, "over_the_lowest_form_eV": {"r²SCAN": 2.82}}, {"form": "I", "O": {"height_A": 4.65, "neighbours_A": {"W": [1.93, 1.94, 2.06, 2.24, 2.26]}, "next_atom_beyond_those_A": 2.58, "Voronoi_volume_A3": 10.0, "Bader_charge_e": -1.33}, "over_the_lowest_form_eV": {"r²SCAN": 2.93}}], "lowest_form_over_the_lowest_state_of_O_here_eV": {"r²SCAN": 0.0, "PBEsol": 0.0, "RPBE": 0.0}, "main_hops": [{"hop": 1, "between_forms": ["B", "C"], "atoms_that_move_A": [["W", 0.43]], "W_at_the_top": {"height_A": 0.09, "neighbours_A": {"W": [2.67, 2.95, 2.99, 3.01, 3.07, 3.07, 3.08, 3.13, 3.23, 3.27, 3.3, 3.3, 3.35, 3.38, 3.38]}, "next_atom_beyond_those_A": 3.64, "Voronoi_volume_A3": 20.4, "Bader_charge_e": 0.31}, "top": "Its higher end, as no barrier was found between the two.", "top_over_its_two_ends_eV": {"r²SCAN": [0.02, 0.0]}, "top_over_the_lowest_form_eV": {"r²SCAN": 0.06}}, {"hop": 2, "between_forms": ["D", "D"], "atoms_that_move_A": [["O", 0.95]], "O_at_the_top": {"height_A": 0.06, "neighbours_A": {"W": [2.11, 2.28, 2.31, 2.33, 2.35, 2.48, 2.49]}, "next_atom_beyond_those_A": 3.52, "Voronoi_volume_A3": 11.5, "Bader_charge_e": -1.28}, "top_over_its_two_ends_eV": {"r²SCAN": [0.15, 0.15]}, "top_over_the_lowest_form_eV": {"r²SCAN": 0.46}}, {"hop": 3, "between_forms": ["B", "B"], "atoms_that_move_A": [["O", 1.67]], "O_at_the_top": {"height_A": 0.95, "neighbours_A": {"W": [2.02, 2.06, 2.07, 2.43, 2.44]}, "next_atom_beyond_those_A": 3.14, "Voronoi_volume_A3": 12.9, "Bader_charge_e": -1.27}, "top_over_its_two_ends_eV": {"r²SCAN": [0.48, 0.48]}, "top_over_the_lowest_form_eV": {"r²SCAN": 0.52}}, {"hop": 4, "between_forms": ["D", "C"], "atoms_that_move_A": [["O", 1.58]], "O_at_the_top": {"height_A": 0.77, "neighbours_A": {"W": [1.98, 2.01, 2.13, 2.37]}, "next_atom_beyond_those_A": 2.75, "Voronoi_volume_A3": 13.1, "Bader_charge_e": -1.24}, "top_over_its_two_ends_eV": {"r²SCAN": [0.29, 0.55]}, "top_over_the_lowest_form_eV": {"r²SCAN": 0.61}}, {"hop": 5, "between_forms": ["E", "F"], "atoms_that_move_A": [["O", 1.79], ["W", 0.96], ["W", 0.85]], "O_at_the_top": {"height_A": 2.81, "neighbours_A": {"W": [1.96, 1.98, 2.02, 2.04]}, "next_atom_beyond_those_A": 2.81, "Voronoi_volume_A3": 10.8, "Bader_charge_e": -1.29}, "top_over_its_two_ends_eV": {"r²SCAN": [1.13, 0.79]}, "top_over_the_lowest_form_eV": {"r²SCAN": 2.59}}, {"hop": 6, "between_forms": ["G", "H"], "atoms_that_move_A": [["O", 1.66]], "O_at_the_top": {"height_A": 3.22, "neighbours_A": {"W": [1.93, 1.95, 2.15, 2.22, 2.27, 2.32]}, "next_atom_beyond_those_A": 3.35, "Voronoi_volume_A3": 9.8, "Bader_charge_e": -1.34}, "top_over_its_two_ends_eV": {"r²SCAN": [1.05, 0.11]}, "top_over_the_lowest_form_eV": {"r²SCAN": 2.93}}, {"hop": 7, "between_forms": ["H", "I"], "atoms_that_move_A": [["O", 1.4]], "O_at_the_top": {"height_A": 4.11, "neighbours_A": {"W": [1.93, 1.94, 2.01, 2.1]}, "next_atom_beyond_those_A": 2.54, "Voronoi_volume_A3": 10.1, "Bader_charge_e": -1.31}, "top_over_its_two_ends_eV": {"r²SCAN": [0.28, 0.17]}, "top_over_the_lowest_form_eV": {"r²SCAN": 3.1}}, {"hop": 8, "between_forms": ["F", "I"], "atoms_that_move_A": [["O", 2.24], ["W", 0.85]], "O_at_the_top": {"height_A": 4.06, "neighbours_A": {"W": [1.91, 1.92, 2.07, 2.18]}, "next_atom_beyond_those_A": 2.43, "Voronoi_volume_A3": 10.1, "Bader_charge_e": -1.32}, "top_over_its_two_ends_eV": {"r²SCAN": [1.49, 0.36]}, "top_over_the_lowest_form_eV": {"r²SCAN": 3.29}}], "lowest_route_along_[1-10]": {"hops_in_a_repeat": 6, "repeat_A": {"[1-10]": 4.48, "[33-2]": 0.0}, "highest_hop": 4, "migration_barrier_eV": {"r²SCAN": 0.61, "PBEsol": 0.57, "RPBE": 0.55}}, "lowest_route_along_[33-2]": {"hops_in_a_repeat": 9, "repeat_A": {"[1-10]": 2.24, "[33-2]": 7.43}, "highest_hop": 8, "migration_barrier_eV": {"r²SCAN": 3.29, "PBEsol": 3.15, "RPBE": 3.09}}}], "result": {"in the perfect crystal": {"carried_in_r²SCAN_by": "O as an interstitial", "activation_energy_eV": {"r²SCAN": 0.17, "PBEsol": 0.2, "RPBE": 0.21}}, "along [1-10]": {"carried_in_r²SCAN_by": "O as an interstitial", "activation_energy_eV": {"r²SCAN": 0.61, "PBEsol": 0.57, "RPBE": 0.55}}, "along [33-2]": {"carried_in_r²SCAN_by": "O as an interstitial", "activation_energy_eV": {"r²SCAN": 3.29, "PBEsol": 3.15, "RPBE": 3.09}}, "segregation_energy_eV_negative_if_bound": {"r²SCAN": -3.18, "PBEsol": -2.99, "RPBE": -2.92}, "easiest_top_over_the_lowest_state_in_the_perfect_crystal_eV": {"r²SCAN": -2.57, "PBEsol": -2.42, "RPBE": -2.37}, "easiest_direction_less_the_perfect_crystal_eV": {"r²SCAN": 0.44, "PBEsol": 0.37, "RPBE": 0.34}, "agreement": "The methods agree on the sign. In r²SCAN, PBEsol and RPBE the activation energy is higher along the boundary. They span 0.10 eV, or 23% of the largest.", "with_the_segregation_energy_counted": {"about": "That difference plus the segregation energy is the change in the activation energy of the flux of O, while it's dilute and in equilibrium with the perfect crystal. A strongly bound one soon fills its sites, and then gains less.", "easiest_direction_less_the_perfect_crystal_eV": {"r²SCAN": -2.74, "PBEsol": -2.62, "RPBE": -2.58}, "agreement": "The methods agree on the sign. In r²SCAN, PBEsol and RPBE that flux has a lower activation energy along the boundary. They span 0.16 eV, or 6% of the largest."}, "log10_rates": {"about": "The common logarithm of (kT/h) exp(−E/kT), per second, with that activation energy as E. The prefactor is assumed, and entropies and correlation are left out, so it may be off by a few powers of ten.", "at_100_C": {"easiest direction": {"r²SCAN": 4.7, "PBEsol": 5.2, "RPBE": 5.5, "spread": 0.8}, "perfect crystal": {"r²SCAN": 10.6, "PBEsol": 10.2, "RPBE": 10.1, "spread": 0.5}}, "at_400_C": {"easiest direction": {"r²SCAN": 8.6, "PBEsol": 8.9, "RPBE": 9.0, "spread": 0.4}, "perfect crystal": {"r²SCAN": 11.9, "PBEsol": 11.6, "RPBE": 11.6, "spread": 0.3}}}}, "structures": {"of": "O as an interstitial, at the boundary, relaxed in r²SCAN", "cell_A": [[6.7224, 7.4319, 0.0], [-6.7224, 7.4319, 0.0], [0.0, 0.0, 27.399]], "boundary_at_z_A": 13.7, "symbols": "W W W W W W W W W W W W W W W W W W W W W W W W W W W W W W W W W W W W W W W W W W W W W W W W W W W W W W W W W W W W W W W W W W W W W W W W W W W W W W W W W W W W W W W W W W W W W W W W W W W W W W W W W W W W W W W W W W W W W W W W W W W W W W W W W W W W W W W W W W W W W W W W W W W W W W W W W W W W W W W W W W W W W W W W O", "lowest_form_A": [[3.36, 1.73, 0.2], [1.12, 6.44, 1.22], [1.12, 3.72, 1.44], [1.12, 3.67, 25.86], [1.12, 6.42, 26.01], [-1.12, 7.18, 27.31], [-1.12, 4.41, 27.35], [1.12, 9.16, 0.2], [-1.12, 13.87, 1.22], [-1.12, 11.15, 1.44], [-1.12, 11.1, 25.86], [-1.12, 13.86, 26.01], [-3.36, 14.61, 27.31], [-3.36, 11.84, 27.35], [5.6, 9.16, 0.2], [3.36, 13.87, 1.22], [3.36, 11.15, 1.44], [3.36, 11.1, 25.86], [3.36, 13.86, 26.01], [1.12, 14.61, 27.31], [1.12, 11.84, 27.35], [1.12, 1.1, 2.06], [-1.12, 5.73, 2.52], [3.36, 3.06, 2.87], [3.36, 0.39, 3.45], [1.12, 5.06, 3.92], [1.12, 2.41, 4.37], [-1.13, 7.12, 4.87], [-1.13, 4.42, 5.33], [3.35, 1.74, 5.8], [1.11, 6.46, 6.28], [1.11, 3.75, 6.76], [1.11, 1.06, 7.24], [-1.13, 5.77, 7.73], [3.36, 3.09, 8.2], [3.35, 0.39, 8.66], [1.11, 5.1, 9.15], [1.11, 2.44, 9.61], [-1.14, 7.12, 10.08], [-1.14, 4.44, 10.63], [3.35, 1.77, 11.02], [1.15, 6.42, 11.42], [1.16, 3.78, 12.09], [1.1, 1.04, 12.31], [3.34, 0.29, 13.64], [3.4, 3.04, 13.66], [-1.22, 5.89, 13.08], [1.11, 1.01, 14.93], [1.19, 3.7, 15.23], [1.14, 6.36, 15.82], [3.38, 1.7, 16.24], [-1.12, 4.38, 16.66], [-1.11, 7.05, 17.2], [1.14, 2.36, 17.65], [1.14, 5.03, 18.11], [3.37, 0.32, 18.6], [3.38, 3.03, 19.06], [-1.11, 5.71, 19.55], [1.12, 0.99, 20.0], [1.13, 3.69, 20.49], [1.13, 6.39, 20.97], [3.37, 1.68, 21.45], [-1.12, 4.35, 21.93], [-1.12, 7.06, 22.38], [1.13, 2.35, 22.88], [1.12, 5.0, 23.35], [3.36, 0.33, 23.78], [3.36, 3.01, 24.43], [-1.12, 5.68, 24.74], [1.12, 1.06, 25.15], [-1.12, 8.53, 2.06], [-3.36, 13.17, 2.52], [1.12, 10.5, 2.87], [1.12, 7.82, 3.45], [-1.12, 12.5, 3.92], [-1.12, 9.84, 4.37], [-3.37, 14.55, 4.87], [-3.37, 11.84, 5.33], [1.11, 9.17, 5.8], [-1.13, 13.89, 6.28], [-1.13, 11.18, 6.76], [-1.13, 8.49, 7.24], [-3.37, 13.2, 7.72], [1.11, 10.52, 8.2], [1.1, 7.82, 8.65], [-1.13, 12.53, 9.15], [-1.13, 9.88, 9.62], [-3.37, 14.55, 10.05], [-3.36, 11.88, 10.68], [1.11, 9.2, 11.02], [-1.13, 13.82, 11.42], [-1.12, 11.24, 12.15], [-1.13, 8.52, 12.32], [1.14, 7.71, 13.63], [1.12, 10.47, 13.64], [-3.37, 13.14, 13.89], [-1.11, 8.39, 14.94], [-1.11, 11.14, 15.13], [-1.11, 13.77, 15.79], [1.13, 9.14, 16.22], [-3.33, 11.8, 16.6], [-3.36, 14.48, 17.16], [-1.1, 9.81, 17.64], [-1.11, 12.47, 18.09], [1.13, 7.76, 18.61], [1.13, 10.46, 19.05], [-3.35, 13.14, 19.53], [-1.11, 8.42, 20.0], [-1.11, 11.12, 20.49], [-1.12, 13.82, 20.97], [1.13, 9.11, 21.45], [-3.35, 11.79, 21.93], [-3.36, 14.49, 22.37], [-1.12, 9.78, 22.88], [-1.12, 12.43, 23.34], [1.12, 7.77, 23.78], [1.12, 10.44, 24.43], [-3.36, 13.11, 24.74], [-1.12, 8.5, 25.15], [3.36, 8.53, 2.06], [1.12, 13.17, 2.52], [5.6, 10.5, 2.87], [5.6, 7.82, 3.45], [3.36, 12.5, 3.92], [3.36, 9.84, 4.37], [1.12, 14.55, 4.87], [1.12, 11.84, 5.33], [5.6, 9.17, 5.8], [3.36, 13.89, 6.28], [3.35, 11.19, 6.77], [3.35, 8.49, 7.24], [1.11, 13.2, 7.72], [5.59, 10.52, 8.2], [5.59, 7.83, 8.65], [3.34, 12.54, 9.16], [3.35, 9.88, 9.62], [1.1, 14.56, 10.06], [1.1, 11.88, 10.7], [5.59, 9.2, 11.03], [3.31, 13.84, 11.45], [3.33, 11.2, 12.13], [3.35, 8.45, 12.3], [5.59, 7.64, 13.6], [5.47, 10.38, 13.61], [1.14, 13.14, 13.88], [3.37, 8.44, 14.93], [3.36, 11.17, 15.13], [3.38, 13.78, 15.8], [5.61, 9.14, 16.23], [1.13, 11.81, 16.58], [1.14, 14.48, 17.16], [3.36, 9.8, 17.64], [3.36, 12.47, 18.09], [5.61, 7.76, 18.59], [5.61, 10.46, 19.05], [1.13, 13.14, 19.52], [3.37, 8.42, 20.0], [3.37, 11.12, 20.49], [3.37, 13.82, 20.97], [5.61, 9.11, 21.45], [1.12, 11.79, 21.93], [1.12, 14.49, 22.37], [3.37, 9.78, 22.88], [3.36, 12.43, 23.34], [5.61, 7.77, 23.78], [5.6, 10.44, 24.43], [1.12, 13.11, 24.74], [3.36, 8.5, 25.15], [0.09, 4.45, 13.72]], "top_of_the_easiest_route_A": [[3.36, 1.73, 0.2], [1.12, 6.44, 1.22], [1.12, 3.72, 1.44], [1.12, 3.67, 25.86], [1.12, 6.42, 26.01], [-1.12, 7.18, 27.31], [-1.12, 4.41, 27.35], [1.12, 9.16, 0.2], [-1.12, 13.87, 1.22], [-1.12, 11.15, 1.44], [-1.12, 11.1, 25.86], [-1.12, 13.86, 26.01], [-3.36, 14.61, 27.31], [-3.36, 11.84, 27.35], [5.6, 9.16, 0.2], [3.36, 13.87, 1.22], [3.36, 11.15, 1.44], [3.36, 11.1, 25.86], [3.36, 13.86, 26.01], [1.12, 14.61, 27.31], [1.12, 11.84, 27.35], [1.12, 1.09, 2.07], [-1.12, 5.72, 2.52], [3.36, 3.05, 2.86], [3.36, 0.37, 3.45], [1.12, 5.04, 3.92], [1.12, 2.38, 4.37], [-1.11, 7.09, 4.87], [-1.11, 4.38, 5.32], [3.37, 1.7, 5.8], [1.13, 6.42, 6.28], [1.13, 3.71, 6.76], [1.13, 1.01, 7.24], [-1.11, 5.72, 7.72], [3.37, 3.04, 8.2], [3.37, 0.33, 8.65], [1.14, 5.04, 9.15], [1.14, 2.37, 9.61], [-1.1, 7.06, 10.06], [-1.1, 4.38, 10.63], [3.38, 1.69, 11.02], [1.17, 6.34, 11.46], [1.16, 3.7, 12.08], [1.15, 0.98, 12.34], [3.39, 0.19, 13.64], [3.36, 2.98, 13.59], [-1.05, 5.7, 13.04], [1.13, 1.0, 14.96], [1.12, 3.77, 15.08], [1.12, 6.39, 15.82], [3.36, 1.78, 16.23], [-1.1, 4.44, 16.58], [-1.11, 7.14, 17.23], [1.11, 2.45, 17.62], [1.11, 5.1, 18.09], [3.35, 0.41, 18.63], [3.35, 3.09, 19.05], [-1.12, 5.76, 19.54], [1.11, 1.05, 20.01], [1.11, 3.74, 20.48], [1.12, 6.44, 20.97], [3.36, 1.72, 21.46], [-1.12, 4.39, 21.93], [-1.12, 7.09, 22.38], [1.12, 2.38, 22.88], [1.12, 5.03, 23.34], [3.36, 0.36, 23.79], [3.36, 3.03, 24.43], [-1.12, 5.7, 24.74], [1.12, 1.08, 25.15], [-1.12, 8.52, 2.07], [-3.36, 13.15, 2.52], [1.12, 10.48, 2.86], [1.12, 7.8, 3.45], [-1.12, 12.47, 3.92], [-1.12, 9.81, 4.37], [-3.36, 14.52, 4.87], [-3.36, 11.81, 5.33], [1.13, 9.13, 5.8], [-1.11, 13.84, 6.28], [-1.11, 11.14, 6.76], [-1.11, 8.44, 7.24], [-3.35, 13.16, 7.72], [1.13, 10.47, 8.2], [1.14, 7.77, 8.66], [-1.11, 12.47, 9.17], [-1.11, 9.81, 9.61], [-3.35, 14.49, 10.07], [-3.34, 11.8, 10.66], [1.13, 9.14, 11.01], [-1.11, 13.76, 11.49], [-1.12, 11.13, 12.1], [-1.11, 8.41, 12.32], [1.14, 7.7, 13.64], [1.14, 10.47, 13.59], [-3.36, 13.12, 13.36], [-1.1, 8.47, 14.95], [-1.12, 11.21, 15.08], [-1.13, 13.81, 15.81], [1.12, 9.2, 16.23], [-3.37, 11.87, 16.52], [-3.37, 14.54, 17.17], [-1.13, 9.88, 17.63], [-1.14, 12.53, 18.09], [1.12, 7.82, 18.6], [1.12, 10.52, 19.05], [-3.37, 13.19, 19.52], [-1.12, 8.48, 20.01], [-1.13, 11.17, 20.49], [-1.13, 13.87, 20.97], [1.12, 9.15, 21.45], [-3.37, 11.82, 21.92], [-3.37, 14.52, 22.37], [-1.12, 9.81, 22.88], [-1.13, 12.46, 23.34], [1.12, 7.79, 23.78], [1.12, 10.46, 24.42], [-3.36, 13.13, 24.74], [-1.12, 8.51, 25.15], [3.36, 8.52, 2.07], [1.12, 13.15, 2.52], [5.6, 10.48, 2.86], [5.61, 7.8, 3.45], [3.36, 12.47, 3.92], [3.37, 9.81, 4.37], [1.13, 14.52, 4.87], [1.12, 11.81, 5.33], [5.61, 9.13, 5.8], [3.37, 13.85, 6.28], [3.37, 11.14, 6.76], [3.37, 8.44, 7.24], [1.13, 13.16, 7.72], [5.62, 10.47, 8.19], [5.61, 7.76, 8.66], [3.37, 12.47, 9.14], [3.38, 9.81, 9.61], [1.12, 14.49, 10.07], [1.12, 11.8, 10.66], [5.62, 9.13, 11.01], [3.35, 13.77, 11.41], [3.37, 11.13, 12.08], [3.37, 8.43, 12.31], [5.6, 7.71, 13.64], [5.64, 10.4, 13.54], [1.07, 13.14, 13.21], [3.36, 8.46, 14.93], [3.31, 11.22, 15.13], [3.32, 13.93, 15.96], [5.6, 9.21, 16.22], [1.11, 11.88, 16.55], [1.08, 14.56, 17.22], [3.35, 9.88, 17.61], [3.35, 12.53, 18.12], [5.58, 7.82, 18.6], [5.59, 10.52, 19.04], [1.11, 13.19, 19.54], [3.36, 8.47, 20.0], [3.36, 11.17, 20.49], [3.35, 13.87, 20.98], [5.59, 9.15, 21.45], [1.11, 11.82, 21.93], [1.11, 14.52, 22.37], [3.36, 9.81, 22.88], [3.36, 12.46, 23.34], [5.6, 7.79, 23.78], [5.6, 10.46, 24.42], [1.12, 13.13, 24.74], [3.36, 8.51, 25.15], [4.26, -1.85, 14.47]]}, "run_times": ["search for forms and paths on the learned potential PET-MAD, 22 runs (128 to 169 atoms): 2 to 1,866 s each on 8 vCPUs (AMD EPYC, Intel Xeon).", "search for forms and paths on the learned potential PET-MAD (169 atoms): 5,186 s on 16 vCPUs (AMD EPYC).", "force constants on the learned potential PET-MAD, from which DFT's optimiser starts, 17 runs (168 to 169 atoms): 34 to 225 s each on 8 vCPUs (AMD EPYC, Intel Xeon).", "r²SCAN relaxations of forms, paths and saddles in the DFT code, 20 runs (168 to 169 atoms): 21 to 243 s each on one H100.", "r²SCAN single point, with a search for lower electronic states, in the DFT code, 22 runs (128 to 169 atoms): 40 to 78 s each on one H100.", "PBEsol stresses of the perfect crystal, for its lattice, in the DFT code (1 atoms): 4 s on 16 vCPUs (AMD EPYC).", "PBEsol single point, with a search for lower electronic states, in the DFT code, 9 runs (128 to 169 atoms): 16 to 41 s each on one H100.", "RPBE stresses of the perfect crystal, for its lattice, in the DFT code (1 atoms): 5 s on 16 vCPUs (AMD EPYC).", "RPBE single point, with a search for lower electronic states, in the DFT code, 9 runs (128 to 169 atoms): 16 to 41 s each on one H100.", "r²SCAN relaxations of forms, paths and saddles in the DFT code, 14 runs (128 to 129 atoms): 127 to 3,894 s each on 8 vCPUs (AMD EPYC, AMD EPYC 9755, Intel Xeon).", "r²SCAN single point, with a search for lower electronic states, in the DFT code (128 atoms): 533 s on 16 vCPUs (AMD EPYC).", "PBEsol single point, with a search for lower electronic states, in the DFT code (128 atoms): 125 s on 16 vCPUs (AMD EPYC).", "RPBE single point, with a search for lower electronic states, in the DFT code (128 atoms): 130 s on 16 vCPUs (AMD EPYC)."]}